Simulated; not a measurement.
{"formula": "Pd2OF2", "space_group": "I4_1/amd", "property": "refractive index and optical absorption", "method": {"name": "r²SCAN by independent particles, moved to HSE06's gap, without excitons, local fields, phonons or spin–orbit coupling", "program": "dft", "known_error": "In our tests on 54 crystals with direct gaps over 1.2 eV, it missed the refractive index measured below the gap by 3% on average, while Abbe numbers were about a quarter too high, and absorption near the edge was often only half the measured."}, "notes": ["If this gap lies between the filled and the empty d levels of Pd, excitations within that shell can absorb light far below it.", "The onsets share the error of HSE06's gap. We have no test on such crystals, and in our tests on nine compounds of Pd, Pt or Ir without moments, none an oxide, fluoride or chloride, HSE06 missed the measured gap by 0.3 eV on average, either way.", "Coordinates of k are in the reciprocal axes of the conventional cell.", "The remaining notes are on the crystal's structure and ground state.", "In our tests on compounds of Rh, Ir, Pd, Pt or Au with oxygen or a halogen, the gap in r²SCAN was typically 30 to 50% narrower than HSE06's, which may itself be too wide."], "caution": "Some of these results are doubtful; see the notes after them.", "values": {"refractive_index_at_long_wavelengths": 2.0, "electronic_permittivity": 4.0, "refractive_index_at_589_nm": 2.15, "refractive_index_at_589_nm_by_polarisation": {"across c": 2.04, "along c": 2.36}, "birefringence_at_long_wavelengths": 0.245, "birefringence_at_589_nm": 0.321, "abbe_number": 7.1, "onset_of_direct_absorption_at_1_per_μm_eV": 2.92, "onset_above_band_gap_eV": 0.01, "onset_of_direct_absorption_at_10_per_μm_eV": 3.09, "direct_absorption_at_589_nm_per_μm": 0, "efficiency_of_an_ideal_solar_cell_0.5_μm_thick_by_direct_absorption_percent": 5.5}, "structure": {"origin_choice": 2, "cell": {"a": 6.006, "c": 10.414}, "sites": [["Pd", "8c", 0, 0, 0], ["O", "4a", 0, 0.75, 0.125], ["F", "8e", 0, 0.25, 0.1309]], "relaxed_in": "r²SCAN", "starting_structure": "a calculated one from the Open Quantum Materials Database"}, "ground_state": {"method": "r²SCAN", "program": "dft", "energy_above_hull_meV_per_atom": 109, "magnetic_order": "none"}, "notes_on_the_results": {"notes": ["Every transition is moved up by 1.70 eV, which makes the least direct gap 2.92 eV, as in HSE06. That is also its band gap.", "The transition across r²SCAN's least direct gap, at a point near k = (0.11, 0.11, 0), is weak: its Kane energy 2|p|²/m is 0.02 eV, as a mean over polarisations (0.00 across c and 0.06 along c). No transition at that point up to 3.0 eV higher has a mean Kane energy of 1 eV.", "The polarisations' onsets lie close together: their spread, from where one reaches 1 per μm to where all do, is 0.02 eV.", "Up to 10 eV, the mean ε₂, smoothed by 0.1 eV, has peaks of 7.6 at 3.9 eV and 5.4 at 8.4 eV.", "Sunlight (AM1.5G) offers 2.3 mA/cm² above the band gap of 2.92 eV, of which a film 500 nm thick on a mirror, with no reflection at its front, absorbs 2.3. With only the radiative loss of a perfect absorber with that gap, a film's efficiency would be 5.5%. That is as uncertain as the absorption near the edge.", "The shift exceeds the gap that it corrects, so the strength of the absorption near the edge is uncertain."]}, "run_times": {"this_property": ["HSE06 single point with band energies (10 atoms, 75 k-points, bands at 6 k-points): 14 s on 16 vCPUs (AMD EPYC).", "r²SCAN single point with independent-particle optics (10 atoms, 5×5×5 k-mesh, 114 bands, k·p interpolation between the k-points): 83 s on 4 vCPUs (Intel Xeon).", "r²SCAN single point with independent-particle optics (10 atoms, 5×5×5 k-mesh, 1 k-point for the optics, 35 empty bands): 20 s on 4 vCPUs (Intel Xeon).", "Together these used 11 vCPU-minutes."]}}